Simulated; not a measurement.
{"formula": "SrPtRhO6", "space_group": "P312", "property": "band gap and magnetic moments under pressure", "method": {"name": "r²SCAN, from cells of slightly less and more volume with the shape and atoms relaxed, at 0 K", "program": "dft", "known_error": "In our tests of r²SCAN on nine mostly stiff crystals without moments, the gap's dE/d ln V was on average 1.0 eV from the measured one and its dE/dP 7 meV per GPa, though a soft crystal's error per GPa can be many times that, and those tests say nothing of a magnet's slopes."}, "notes": ["The remaining notes are on the crystal's structure and ground state.", "The ground state's two gaps alone don't show whether spin–orbit coupling has inverted the bands.", "The magnetic orders were compared without spin–orbit coupling, which is strong on Rh, and can change which is lowest.", "r²SCAN can choose the wrong magnetic order, or give one to a crystal that really has none."], "caution": "Some of these results are doubtful; see the notes after them.", "structure": {"cell": {"a": 5.207, "c": 5.342}, "sites": [["Sr", "1a", 0, 0, 0], ["Pt", "1d", "1/3", "2/3", 0.5], ["Rh", "1f", "2/3", "1/3", 0.5], ["O", "6l", 0.3732, 0.004, 0.3004]], "relaxed_in": "r²SCAN", "starting_structure": "a calculated one from the Alexandria database"}, "values": {"gap_slope_with_pressure_meV_per_GPa": 0.4, "gap_slope_with_log_volume_eV": -0.04, "least_direct_gap_slope_with_log_volume_eV": -0.08, "log_moment_slope_with_log_volume": 0.19, "hydrostatic_bulk_modulus_GPa": 94.4}, "ground_state": {"method": "r²SCAN", "program": "dft", "energy_above_hull_meV_per_atom": 47, "band_gap_eV": 0.11, "band_gap_with_spin_orbit_eV": 0.1, "magnetic_order": "antiferromagnetic"}, "notes_on_the_results": {"notes": ["With 1% less and more volume (steps of 0.01 in ln V), and the shape and atoms relaxed, in the same magnetic order, the pressure changes by +0.97 and −0.92 GPa, which is a bulk modulus of 94.4 GPa. Each 1% of volume changes a by 0.15% and c by 0.70%.", "The r²SCAN gap changes by 0 meV when squeezed and by −1 meV when stretched, so dE/d ln V is −0.04 eV and dE/dP is 0.4 meV per GPa.", "The least direct gap changes by 0 meV when squeezed and by −1 meV when stretched, so its dE/d ln V is −0.08 eV and its dE/dP is 0.8 meV per GPa.", "The integral of the spin density's size, which is 0.33 μB per atom, changes by −0.20% when squeezed and by +0.18% when stretched, so d ln m/d ln V is 0.19.", "A slope of under 1 eV in the volume is within the method's error, so even its sign is unsure.", "Spin–orbit coupling may invert the bands, and these values, which leave it out, could then be far off.", "The remaining notes are on the crystal's structure and ground state.", "Without a U, the gap in r²SCAN of a compound with moments on an open d shell can be several times too narrow."]}, "run_times": {"this_property": ["r²SCAN relaxation in a fixed cell, 5 runs (18 atoms, 196 k-points, spin-polarised): from 18 s (3 steps) to 24 s (4 steps) on 16 vCPUs (AMD EPYC), summing to 1.7 min.", "r²SCAN single point with band energies, 3 runs (18 atoms, 196 k-points, spin-polarised): from 21 s (bands at 72 k-points) to 33 s (bands at 89 k-points) on 16 vCPUs (AMD EPYC), summing to 78 s.", "Together these used 48 vCPU-minutes."]}}